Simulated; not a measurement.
{"formula": "LiMnI3", "space_group": "C2/m", "property": "Bader charges", "method": {"name": "r²SCAN+U+rVV10 (U = 1.7 eV on Mn), with Bader's analysis of the density", "program": "our DFT code", "known_error": "In our tests on over 100 crystals, our DFT code's and VASP's mean charges of an element differed by 0.01 e in the median, and by about 0.3 e at most, in perchlorates, where our DFT code's match a calculation with all the electrons."}, "notes": ["Sites are numbered by element in the order of the structure's list, and are given only where an element's atoms differ by 0.05 e or more.", "A Bader charge is not an oxidation state: in a salt it's usually smaller, and in an alloy it also counts how the atoms share the space.", "Our own script averages the atoms' charges, and gives any maximum of the density on a bond between two like atoms of a non-metal or metalloid to those atoms.", "The values leave out spin–orbit coupling.", "The remaining notes are on the crystal's structure and ground state.", "In our tests on five chlorides and bromides, the gap in r²SCAN with a U was up to 1.5 eV too narrow.", "With spin–orbit coupling a gap in r²SCAN+U+rVV10 is usually too narrow, so it needn't be nearer the real one than the gap without.", "r²SCAN+U+rVV10 can choose the wrong magnetic order, or give one to a crystal that really has none."], "caution": "The crystal's structure or ground state is in some doubt; see the notes after the results.", "values": {"mean_charges_e": {"Li": 0.91, "Mn": 1.16, "I": -0.69}, "charges_of_unlike_sites_e": {"I1": -0.57, "I2": -0.77, "I3": -0.72}, "mean_basin_volumes_Å3": {"Li": 4.4, "Mn": 16.4, "I": 51.9}}, "structure": {"cell": {"a": 14.365, "b": 4.244, "c": 11.708, "beta": 94.16}, "sites": [["Li", "4i", 0.1546, 0, 0.3985], ["Mn", "4i", 0.4267, 0, 0.2064], ["I", "4i", 0.1345, 0, 0.9226], ["I", "4i", 0.354, 0, 0.4166], ["I", "4i", 0.3853, 0, 0.7594]], "relaxed_in": "r²SCAN+U+rVV10 (U = 1.7 eV on Mn)", "starting_structure": "a calculated one from the Alexandria database"}, "ground_state": {"method": "r²SCAN+U+rVV10", "program": "our DFT code", "energy_above_hull_meV_per_atom": 57, "magnetic_order": "antiferromagnetic"}, "notes_on_the_results": {"notes": ["The remaining notes are on the crystal's structure and ground state.", "Learned potentials relaxed some other structures of this formula and put them higher, and DFT didn't calculate them, so one may still be lower.", "The ground state's band edges weren't searched for again with spin–orbit coupling, so its gap with that may be too wide."]}, "run_times": {"this_property": ["Our DFT code, r²SCAN+U+rVV10 single point with Bader charges (20 atoms, 72 k-points, spin-polarised): 51 s on 16 vCPUs (AMD EPYC)."]}}